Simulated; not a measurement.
{"formula": "Li4AlRh3O8", "space_group": "R-3m", "property": "refractive index and optical absorption", "method": {"name": "r²SCAN by independent particles, moved to HSE06's gap, without excitons, local fields, phonons or spin–orbit coupling", "program": "dft", "known_error": "In our tests on 54 crystals with direct gaps over 1.2 eV, it missed the refractive index measured below the gap by 3% on average, while Abbe numbers were about a quarter too high, and absorption near the edge was often only half the measured."}, "notes": ["If this gap lies between the filled and the empty d levels of Rh, excitations within that shell can absorb light far below it.", "The onsets share the error of HSE06's gap. In our tests on 13 compounds of Ru, Rh or Os without moments, to which it gave under 2.3 eV, HSE06's gap was always wider than the measured one, by 0.35 eV on average.", "Coordinates of k are in the reciprocal axes of the conventional cell.", "The remaining notes are on the crystal's structure and ground state.", "In our tests on compounds of Rh, Ir, Pd, Pt or Au with oxygen or a halogen, the gap in r²SCAN was typically 30 to 50% narrower than HSE06's, which may itself be too wide."], "values": {"refractive_index_at_long_wavelengths": 2.22, "electronic_permittivity": 4.95, "refractive_index_at_589_nm": 2.31, "refractive_index_at_589_nm_by_polarisation": {"across c": 2.39, "along c": 2.13}, "birefringence_at_long_wavelengths": 0.226, "birefringence_at_589_nm": 0.261, "abbe_number": 18, "onset_of_direct_absorption_at_1_per_μm_eV": 3.61, "onset_above_band_gap_eV": 0.25, "onset_of_direct_absorption_at_10_per_μm_eV": 3.78, "direct_absorption_at_589_nm_per_μm": 0, "efficiency_of_an_ideal_solar_cell_0.5_μm_thick_by_direct_absorption_percent": 1.0}, "structure": {"cell": {"a": 5.952, "c": 14.189}, "sites": [["Li", "3a", 0, 0, 0], ["Li", "9e", 0.5, 0, 0], ["Al", "3b", 0, 0, 0.5], ["Rh", "9d", 0.5, 0, 0.5], ["O", "6c", 0, 0, 0.2441], ["O", "18h", 0.1564, 0.8436, 0.5747]], "relaxed_in": "r²SCAN", "starting_structure": "a calculated one from the Alexandria database"}, "ground_state": {"method": "r²SCAN", "program": "dft", "energy_above_hull_meV_per_atom": 5, "magnetic_order": "none"}, "notes_on_the_results": {"notes": ["Every transition is moved up by 1.51 eV, which makes the least direct gap 3.36 eV, as in HSE06. That is also its band gap. The calculated cell is nearly 4 copies of a smaller one, whose bands it folds together, so the least direct gap here may be an indirect gap of that smaller cell.", "The transition across r²SCAN's least direct gap, at the zone-boundary point k = (0, 0.5, 1) in this cell's folded zone, is forbidden or nearly so: its Kane energy 2|p|²/m is under 0.01 eV. The first transition at that point whose mean Kane energy is 1 eV or more lies 2.84 eV higher.", "The polarisations' onsets lie close together: their spread, from where one reaches 1 per μm to where all do, is 0.02 eV.", "Up to 10 eV, the mean ε₂, smoothed by 0.1 eV, has peaks of 4.6 at 4.4 eV and 10 at 7.6 eV."]}, "run_times": {"this_property": ["HSE06 single point (16 atoms, 4×4×4 k-mesh): 15 s on 16 vCPUs (Intel Xeon).", "r²SCAN single point with independent-particle optics (16 atoms, 5×5×5 k-mesh, 110 bands, k·p interpolation between the k-points): 49 s on 4 vCPUs (Intel Xeon).", "r²SCAN single point with independent-particle optics (16 atoms, 5×5×5 k-mesh, 1 k-point for the optics, 36 empty bands): 13 s on 4 vCPUs (Intel Xeon).", "Together these used 8.1 vCPU-minutes."]}}